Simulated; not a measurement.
{"formula": "KOsSbO6", "space_group": "Imma", "property": "relaxed structure and formation energy", "method": {"name": "r²SCAN", "program": "dft", "known_error": "On oxides and halides in our tests, it missed measured formation enthalpies by 0.07 eV per atom and volumes by 1% on average. Its competing phases and elements may have used any of our builds. Put on one zero, their energies agreed within 0.13 meV per atom in nine of ten, but about one magnetic run in fifty ended in another state."}, "notes": ["A learned potential took the relaxation's first steps, and DFT finished it. No distortion of lower symmetry was looked for, except any that an order of spins or orbitals brings, so the crystal may be unstable against one.", "The values with spin–orbit coupling rest on a further run, with no atom moved and the spins started along c. All the others leave it out.", "The hull is built from a list of measured and predicted phases of these elements, in the same method. Most of those were relaxed by a learned potential and then loosely by DFT, which in a few left the potential's cell as it was.", "In our tests the cohesive energies of 22 transition metals missed by 0.4 eV per atom on average, and a compound carries its elements' errors in proportion.", "The states at the Fermi level are averaged over about 0.1 eV.", "A label such as O1 counts that element's sites, in the structure's order.", "The formation energy is relative to bcc K, hcp Os, rhombohedral Sb and O₂ molecules.", "Our list of phases has no other structure of this formula, so none was compared.", "Without a U, r²SCAN can turn an insulating oxide or halide with moments into a metal.", "The magnetic orders were compared without spin–orbit coupling, which is strong on Os, and can change which is lowest.", "r²SCAN can give a metal moments that are too large, or that the real one lacks, and can choose the wrong order."], "caution": "Some of these results are doubtful; see the notes after them.", "values": {"formation_energy_eV_per_atom": -1.442, "energy_above_hull_meV_per_atom": 34, "cohesive_energy_eV_per_atom": 4.62, "band_gap_eV": 0.0, "states_at_fermi_level_per_eV_per_atom": 0.36, "unenhanced_sommerfeld_coefficient_mJ_per_K2_per_mol_of_atoms": 0.85, "density_g_per_cm3": 5.63, "volume_Å3_per_atom": 14.65, "magnetic_order": "ferromagnetic", "kind_of_order_is_decided_in_this_method": false, "net_moment_μB_per_formula_unit": 2.0, "formation_energy_with_spin_orbit_eV_per_atom": -1.442, "band_gap_with_spin_orbit_eV": 0.0, "states_at_fermi_level_with_spin_orbit_per_eV_per_atom": 0.35, "dimensions_of_bonding": 3, "is_polar": false, "nearest_neighbours_Å": {"Os–O": 1.9, "Sb–O": 1.96, "K–O": 2.95}, "neighbours": {"K": "6 O (1 at 2.95, 4 at 3.09 and 1 at 3.34 Å) [12 more O at 3.60 to 3.70 Å]", "Os": "6 O at 1.90 Å [OsO₆ octahedron]", "Sb": "6 O (2 at 1.96 and 4 at 1.98 Å) [SbO₆ octahedron, angles 86 to 94°]", "O1": "2 Sb at 1.96 Å (133° apart) and 1 K at 2.95 Å", "O2": "2 Os at 1.90 Å (142° apart) and 1 K at 3.34 Å", "O3": "1 Os at 1.90 Å, 1 Sb at 1.98 Å (Os–O–Sb 136°) and 1 K at 3.09 Å"}, "shortest_distances_of_other_pairs_Å": {"Sb–Sb": 3.59, "Os–Os": 3.59, "Os–Sb": 3.6}, "lowest_mixture_of_other_formulas": [{"formula": "KOs2O6", "space_group": "P-1", "share_of_atoms": 0.4, "formation_energy_eV_per_atom": -1.335, "structure_is_from": "the Materials Project"}, {"formula": "KSbO3", "space_group": "Pn-3", "share_of_atoms": 0.278, "formation_energy_eV_per_atom": -1.786, "structure_is_from": "the Materials Project"}, {"formula": "KSb5O13", "space_group": "P2_1/m", "share_of_atoms": 0.211, "formation_energy_eV_per_atom": -1.573, "structure_is_from": "the Materials Project"}, {"formula": "OsO4", "space_group": "C2/c", "share_of_atoms": 0.111, "formation_energy_eV_per_atom": -1.023, "structure_is_from": "the Materials Project"}], "energy_above_that_mixture_meV_per_atom": 34}, "structure": {"cell": {"a": 7.173, "b": 7.18, "c": 10.238}, "sites": [["K", "4e", 0, 0.25, 0.6141], ["Os", "4a", 0, 0, 0], ["Sb", "4c", 0.25, 0.25, 0.25], ["O", "4e", 0, 0.25, 0.3264], ["O", "4e", 0, 0.25, 0.9404], ["O", "16j", 0.191, 0.0494, 0.124]], "relaxed_in": "r²SCAN", "before_relaxation": {"source": "a calculated one from the Alexandria database", "space_group": "Imma", "cell": {"a": 7.257, "b": 7.268, "c": 10.353}, "sites": [["K", "4e", 0, 0.25, 0.6169], ["Os", "4a", 0, 0, 0], ["Sb", "4c", 0.25, 0.25, 0.25], ["O", "4e", 0, 0.25, 0.3294], ["O", "4e", 0, 0.25, 0.9506], ["O", "16j", 0.1912, 0.0438, 0.1262]]}}, "notes_on_the_results": {"notes": ["Through its 6 O, Os shares corners with 2 Os (Os–O–Os 142°) and 4 Sb. Through its 6 O, Sb shares corners with 4 Os and 2 Sb (Sb–O–Sb 133°). That count leaves out K.", "The magnetic order is undecided, since the lowest states are too close to rank with confidence."]}, "run_times": {"relaxation_and_ground_state": ["The learned potential PET-MAD, first guess at the structure, which DFT may not use (18 atoms): 12 s on 4 vCPUs (AMD EPYC).", "r²SCAN single point, 2 runs (18 atoms): 17 s (5×5×5 k-mesh, light settings) and 30 s (48 k-points, spin-polarised) on 4 vCPUs (Intel Xeon).", "r²SCAN single point, 19 runs (spin-polarised): from 9 s (18 atoms, 5×5×5 k-mesh, light settings) to 3.1 min (72 atoms, 96 k-points) on 16 vCPUs (Intel Xeon), summing to 13 min.", "r²SCAN relaxation, 8 runs (spin-polarised): from 55 s (18 atoms, 144 k-points, 6 steps) to 5.7 min (72 atoms, 96 k-points, 5 steps) on 16 vCPUs (Intel Xeon), summing to 18 min.", "r²SCAN single point with band energies, 3 runs (18 atoms, 384 k-points, spin-polarised): from 21 s (bands at 8 k-points) to 48 s (bands at 153 k-points) on 16 vCPUs (Intel Xeon), summing to 94 s.", "r²SCAN single point with density of states (18 atoms, 4×4×4 k-mesh, 8×8×8 k-mesh for the density of states, spin-polarised): 17 s on 16 vCPUs (Intel Xeon).", "r²SCAN+SOC single point with density of states (18 atoms, 4×4×4 k-mesh, 8×8×8 k-mesh for the density of states): 49 s on 16 vCPUs (Intel Xeon).", "Together these used 8.9 vCPU-hours."]}}